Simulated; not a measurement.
{"material": "C2/m Ni₃Sn₄(100) on Fm-3m HfN(100)", "family": "joints between two conductors", "design": {"substrate": "HfN", "film": "Ni3Sn4", "fit": 1}, "method": "One abrupt interface between two stoichiometric slabs in vacuum, at 0 K, with the film strained to the substrate. Indices are on the axes of each space group's standard setting. Each crystal was relaxed beforehand in r²SCAN+rVV10 in VASP. The learned potential PET-MAD ranked its faces and endings, and with D3 chose the arrangement, and but for magnetic metals and some other magnets set the film's thinning and inner displacements and each slab's far face, which DFT holds as they are. r²SCAN+rVV10 in our DFT code (PAW, 480 eV, dipole correction) relaxed up to 6 Å on each side of the interface, and the same atoms of each slab alone, for up to three pairs of endings. The values are those of the pair with the highest work of separation less the cost of its two cuts, which is the potential's less what the bare slabs gain in DFT.", "check_against_measurements": {"summary": "The works were compared with published values for 30 pairs. The 6 pairs of solid elements, whose values rest on estimated surface energies, were 0.27 J/m² off (root mean square), but the 24 of a metal on a carbide, nitride or boride, mostly measured as liquid drops and then raised by 28% (the median by which the solid metals' calculated surface energies exceed their liquids' measured surface tensions), were 1.3 J/m² too high on average, and their differences hardly beat predicting none (1.15 against 1.26 J/m²). The work functions of 41 faces, nearly all of elements, were 0.31 eV off, and 0.11 eV too low on average. Works between other compounds, and the distance, are unchecked. About a fifth of the library was added after this comparison: most of its magnets, ordered alloys and semimetals, every crystal of over 24 atoms, and those with Pr, Nd or a noble gas.", "properties": {"work of separation": {"bar": "missed, with an error in a change of 1.18 J/m², against a bar of 0.45 and 1.44 for predicting no change", "least_change_taken_as_resolved": "1.45 J/m²"}, "contact potential": {"bar": "missed, with an error in a change of 0.41 eV, against a bar of 0.30 and 0.82 for predicting no change", "least_change_taken_as_resolved": "0.45 eV"}}}, "warnings": ["Nothing tests how far the two crystals would react in time, or whether this interface could be grown. Other faces, endings or oxygen contents can give very different values."], "caution": "Some of these results are doubtful; see the notes after them.", "substrate": {"formula": "HfN", "space_group": "Fm-3m", "lattice_lengths_A": [4.514, 4.514, 4.514], "face": "(100)", "cells_in_the_ending": 1, "outer_planes_before_relaxing": "HfN, HfN at 2.3 Å", "on_the_relaxed_bare_face": "each element's outermost atom lies at a depth of 0.0 Å for N and 0.2 Å for Hf", "bare_work_function_eV": 2.2}, "film": {"formula": "Ni3Sn4", "space_group": "C2/m", "lattice_lengths_A": [12.135, 4.041, 5.201], "face": "(100)", "cells_in_the_ending": 1, "outer_planes_before_relaxing": "Ni, Sn at 0.8 Å, Sn at 2.0 Å, Ni at 2.5 Å", "on_the_relaxed_bare_face": "each element's outermost atom lies at a depth of 0.0 Å for Ni and 0.3 Å for Sn", "note": "The lattice lengths are the unstrained crystal's, and the bare levels the strained film's.", "bare_work_function_eV": 4.3}, "fit": "4 cells of Ni₃Sn₄(100) on 8 of HfN(100), with [01-1] along [011], in 81.5 Å² and 152 atoms; the film is strained by +0.1% and −3.1% in the plane and +1.5% along its normal", "values": {"work_of_separation_J_per_m2": 2.9, "shortest_distance_across_A": 1.9, "contact_potential_eV": 2.1}, "standard_errors": {}, "definitions": {"work_of_separation_J_per_m2": "The energy to part the interface into two relaxed slabs, with the film still strained.", "shortest_distance_across_A": "The shortest distance between an atom of the substrate and one of the film.", "contact_potential_eV": "The film's work function less the substrate's, on the bare faces that join."}, "search": ["the learned potential PET-MAD, with D3's dispersion, relaxed 30 placings of 3 pairs of endings, and has a work of separation of 2.74 J/m² for this one", "HfN ends, before relaxing and in one cell of its face, in HfN, HfN at 2.3 Å", "Ni₃Sn₄ ends, before relaxing and in one cell of its face, in Ni, Sn at 0.8 Å, Sn at 2.0 Å, Ni at 2.5 Å"], "other_endings": ["in the same DFT with Ni₃Sn₄ ending in Sn, Ni at 0.5 Å, Ni at 1.3 Å, Sn at 1.8 Å, which ranks 1.03 J/m² behind: contact potential +2.28 eV and work of separation 1.77 J/m², with a bare work function of 4.48 eV for Ni₃Sn₄ and Sn–N nearest across (its joined cell's furthest atom, of Hf, moved 0.28 Å)", "in the same DFT with Ni₃Sn₄ ending in Sn, Ni at 0.8 Å, Sn at 1.7 Å, Sn at 2.9 Å, which ranks 1.14 J/m² behind: contact potential +2.28 eV and work of separation 1.65 J/m², with a bare work function of 4.48 eV for Ni₃Sn₄ and Sn–N nearest across (its joined cell's furthest atom, of Hf, moved 0.41 Å)"], "bonding": "shortest distance across 1.90 Å (Ni–N, the film's atom first); contacts within 1.17 times their covalent radii and 0.7 Å of both atoms' shortest: Ni–N 4.9 per nm² at 1.90–1.92 Å, Sn–Hf 7.4 per nm² at 2.90–3.49 Å", "structure": {"cell_A": [[-6.384, 0.0, 0.0], [-3.192, -12.768, 0.0], [0.0, 0.0, 38.4]], "symbols": "Hf N Hf N Hf N Hf N Hf N Hf N Hf N Hf N Hf N Hf N Hf N Hf N Hf N Hf N Hf N Hf N Hf N Hf N Hf N Hf N Hf N Hf N Hf N Hf N Hf N Hf N Hf N Hf N Hf N Hf N Hf N Hf N Hf N Hf N Hf N Hf N Hf N Hf N Hf N Hf N Hf N Hf N Hf N Hf N Hf N Hf N Hf N Hf N Sn Sn Ni Ni Sn Sn Ni Sn Sn Ni Ni Sn Sn Ni Sn Sn Ni Ni Sn Sn Ni Sn Sn Ni Ni Sn Sn Ni Sn Sn Ni Ni Sn Sn Ni Sn Sn Ni Ni Sn Sn Ni Sn Sn Ni Ni Sn Sn Ni Sn Sn Ni Ni Sn Sn Ni", "substrate_atoms": 96, "positions_from_the_learned_potential_A": [[-4.78, -7.98, 7.34], [-6.38, -9.58, 7.14], [-6.38, -9.58, 9.5], [-4.78, -7.98, 9.47], [-4.79, -7.98, 11.75], [-6.38, -9.58, 11.75], [-6.39, -9.57, 14.01], [-4.79, -7.98, 13.98], [-4.82, -7.98, 16.25], [-6.39, -9.57, 16.38], [-6.4, -9.59, 18.71], [-4.84, -8.02, 18.42], [-4.78, -4.79, 7.34], [-6.38, -6.38, 7.14], [-6.38, -6.38, 9.5], [-4.78, -4.79, 9.47], [-4.79, -4.79, 11.75], [-6.38, -6.38, 11.75], [-6.39, -6.38, 14.01], [-4.79, -4.79, 13.99], [-4.8, -4.79, 16.23], [-6.39, -6.38, 16.38], [-6.43, -6.38, 18.73], [-4.8, -4.77, 18.41], [-4.78, -1.6, 7.34], [-6.38, -3.19, 7.14], [-6.38, -3.19, 9.5], [-4.78, -1.6, 9.47], [-4.79, -1.6, 11.75], [-6.38, -3.19, 11.75], [-6.38, -3.2, 14.0], [-4.78, -1.6, 13.97], [-4.77, -1.6, 16.23], [-6.38, -3.19, 16.32], [-6.38, -3.17, 18.55], [-4.75, -1.6, 18.42], [-7.98, -7.98, 7.34], [-3.19, -9.58, 7.14], [-3.19, -9.58, 9.5], [-7.98, -7.98, 9.47], [-7.98, -7.98, 11.75], [-3.19, -9.58, 11.75], [-3.19, -9.57, 14.01], [-7.98, -7.98, 13.99], [-7.98, -7.97, 16.25], [-3.19, -9.57, 16.33], [-3.23, -9.58, 18.57], [-7.99, -7.98, 18.43], [-1.59, -4.79, 7.34], [-3.19, -6.38, 7.14], [-3.19, -6.38, 9.5], [-1.59, -4.79, 9.47], [-1.6, -4.79, 11.75], [-3.19, -6.38, 11.75], [-3.2, -6.38, 14.01], [-1.6, -4.79, 13.98], [-1.61, -4.79, 16.25], [-3.21, -6.39, 16.34], [-3.23, -6.35, 18.59], [-1.63, -4.79, 18.43], [-1.59, -1.6, 7.34], [-3.19, -3.19, 7.14], [-3.19, -3.19, 9.5], [-1.59, -1.6, 9.47], [-1.6, -1.6, 11.75], [-3.19, -3.19, 11.75], [-3.19, -3.19, 14.01], [-1.59, -1.59, 13.98], [-1.59, -1.6, 16.21], [-3.19, -3.19, 16.37], [-3.18, -3.17, 18.69], [-1.58, -1.59, 18.39], [-4.78, -11.17, 7.34], [-3.19, -0.0, 7.14], [-3.19, -0.0, 9.5], [-4.78, -11.17, 9.47], [-4.79, -11.17, 11.75], [-3.19, -0.0, 11.75], [-6.39, -12.77, 14.0], [-4.79, -11.17, 13.98], [-4.79, -11.16, 16.22], [-6.37, -12.77, 16.3], [-3.16, -0.0, 18.54], [-4.79, -11.17, 18.39], [-7.98, -11.17, 7.34], [-6.38, -0.0, 7.14], [-6.38, -0.0, 9.5], [-7.98, -11.17, 9.47], [-7.98, -11.17, 11.75], [0.0, 0.0, 11.75], [-9.57, -12.77, 14.0], [-7.98, -11.16, 13.97], [-7.97, -11.16, 16.22], [-9.57, -12.76, 16.33], [-9.47, -12.75, 18.56], [-7.93, -11.19, 18.41], [-8.14, -9.54, 31.26], [-5.21, -9.77, 30.32], [-3.27, -8.2, 29.52], [-4.89, -12.07, 28.78], [-2.93, -10.47, 28.3], [-6.31, -10.63, 27.14], [-4.05, -11.41, 26.25], [-8.18, -12.17, 25.42], [-5.23, -12.34, 24.26], [-3.31, -10.74, 23.71], [-7.37, -11.42, 23.09], [-5.44, -9.82, 22.15], [-8.78, -10.12, 21.36], [-8.32, -7.87, 20.31], [-5.74, -12.73, 31.26], [-6.01, -0.2, 30.32], [-7.26, -11.39, 29.52], [-5.68, -2.49, 28.78], [-3.73, -0.9, 28.3], [-0.73, -1.06, 27.14], [-4.84, -1.83, 26.25], [-2.56, -2.59, 25.36], [-5.97, -2.77, 24.22], [-4.08, -1.17, 23.66], [-1.71, -1.85, 22.96], [-6.25, -0.24, 22.09], [-3.28, -0.26, 21.4], [-4.6, -11.36, 20.31], [-6.54, -3.15, 31.26], [-3.61, -3.39, 30.32], [-1.67, -1.82, 29.52], [-3.29, -5.69, 28.78], [-1.34, -4.09, 28.3], [-4.72, -4.25, 27.14], [-2.45, -5.02, 26.25], [-6.52, -5.78, 25.36], [-3.51, -5.96, 24.22], [-1.59, -4.37, 23.62], [-5.55, -5.07, 22.97], [-3.62, -3.44, 22.14], [-6.96, -3.6, 21.37], [-1.35, -1.41, 20.31], [-4.15, -6.35, 31.26], [-7.6, -6.58, 30.32], [-5.66, -5.01, 29.52], [-7.28, -8.88, 28.78], [-5.33, -7.28, 28.3], [-2.32, -7.44, 27.14], [-6.44, -8.21, 26.25], [-4.16, -8.96, 25.4], [-7.56, -9.14, 24.27], [-5.55, -7.58, 23.62], [-3.19, -8.27, 23.03], [-7.53, -6.63, 22.25], [-4.38, -6.89, 21.32], [-4.86, -4.64, 20.33]], "relaxed_positions_A": [[-4.78, -7.98, 7.34], [-6.38, -9.58, 7.14], [-6.38, -9.58, 9.5], [-4.78, -7.98, 9.47], [-4.79, -7.98, 11.75], [-6.38, -9.58, 11.75], [-6.38, -9.57, 14.02], [-4.79, -7.98, 13.97], [-4.81, -7.98, 16.25], [-6.39, -9.57, 16.39], [-6.38, -9.58, 18.68], [-4.84, -8.0, 18.44], [-4.78, -4.79, 7.34], [-6.38, -6.38, 7.14], [-6.38, -6.38, 9.5], [-4.78, -4.79, 9.47], [-4.79, -4.79, 11.75], [-6.38, -6.38, 11.75], [-6.39, -6.38, 14.02], [-4.79, -4.79, 13.99], [-4.79, -4.78, 16.25], [-6.4, -6.38, 16.39], [-6.43, -6.38, 18.7], [-4.79, -4.76, 18.43], [-4.78, -1.6, 7.34], [-6.38, -3.19, 7.14], [-6.38, -3.19, 9.5], [-4.78, -1.6, 9.47], [-4.79, -1.6, 11.75], [-6.38, -3.19, 11.75], [-6.38, -3.2, 14.02], [-4.79, -1.6, 13.96], [-4.77, -1.6, 16.22], [-6.39, -3.19, 16.33], [-6.37, -3.17, 18.56], [-4.77, -1.6, 18.42], [-7.98, -7.98, 7.34], [-3.19, -9.58, 7.14], [-3.19, -9.58, 9.5], [-7.98, -7.98, 9.47], [-7.98, -7.98, 11.75], [-3.19, -9.58, 11.75], [-3.19, -9.57, 14.02], [-7.98, -7.98, 13.99], [-7.98, -7.97, 16.26], [-3.19, -9.57, 16.34], [-3.21, -9.58, 18.59], [-8.0, -7.97, 18.43], [-1.59, -4.79, 7.34], [-3.19, -6.38, 7.14], [-3.19, -6.38, 9.5], [-1.59, -4.79, 9.47], [-1.6, -4.79, 11.75], [-3.19, -6.38, 11.75], [-3.2, -6.38, 14.03], [-1.6, -4.79, 13.97], [-1.61, -4.79, 16.24], [-3.2, -6.38, 16.36], [-3.23, -6.35, 18.6], [-1.63, -4.78, 18.45], [-1.59, -1.6, 7.34], [-3.19, -3.19, 7.14], [-3.19, -3.19, 9.5], [-1.59, -1.6, 9.47], [-1.6, -1.6, 11.75], [-3.19, -3.19, 11.75], [-3.19, -3.19, 14.02], [-1.59, -1.6, 13.98], [-1.59, -1.6, 16.24], [-3.19, -3.19, 16.38], [-3.19, -3.17, 18.7], [-1.57, -1.58, 18.41], [-4.78, -11.17, 7.34], [-3.19, -0.0, 7.14], [-3.19, -0.0, 9.5], [-4.78, -11.17, 9.47], [-4.79, -11.17, 11.75], [-3.19, 0.0, 11.75], [-6.38, -12.77, 14.02], [-4.79, -11.17, 13.98], [-4.78, -11.16, 16.24], [-6.38, -12.76, 16.31], [-3.17, 0.0, 18.53], [-4.79, -11.17, 18.4], [-7.98, -11.17, 7.34], [-6.38, -0.0, 7.14], [-6.38, -0.0, 9.5], [-7.98, -11.17, 9.47], [-7.98, -11.17, 11.75], [0.0, 0.0, 11.75], [-9.57, -12.76, 14.02], [-7.98, -11.17, 13.96], [-7.97, -11.16, 16.23], [-9.56, -12.76, 16.35], [-9.49, -12.76, 18.6], [-7.94, -11.17, 18.43], [-8.12, -9.52, 31.3], [-5.19, -9.76, 30.35], [-3.25, -8.19, 29.56], [-4.87, -12.06, 28.81], [-2.91, -10.46, 28.34], [-6.29, -10.62, 27.18], [-4.03, -11.39, 26.29], [-8.14, -12.16, 25.46], [-5.2, -12.36, 24.28], [-3.28, -10.75, 23.78], [-7.33, -11.42, 23.12], [-5.4, -9.85, 22.21], [-8.81, -10.14, 21.41], [-8.27, -7.9, 20.31], [-5.72, -12.72, 31.3], [-5.99, -0.18, 30.35], [-7.24, -11.38, 29.56], [-5.66, -2.48, 28.81], [-3.71, -0.89, 28.34], [-0.71, -1.04, 27.18], [-4.82, -1.82, 26.29], [-2.52, -2.57, 25.4], [-5.95, -2.78, 24.25], [-4.06, -1.2, 23.69], [-1.68, -1.86, 22.97], [-6.26, -0.25, 22.07], [-3.32, -0.3, 21.41], [-4.6, -11.3, 20.3], [-6.52, -3.14, 31.3], [-3.59, -3.38, 30.35], [-1.65, -1.8, 29.56], [-3.27, -5.67, 28.81], [-1.32, -4.08, 28.34], [-4.7, -4.24, 27.18], [-2.43, -5.01, 26.29], [-6.49, -5.76, 25.4], [-3.51, -5.96, 24.26], [-1.6, -4.37, 23.67], [-5.55, -5.07, 23.0], [-3.63, -3.44, 22.14], [-6.99, -3.67, 21.4], [-1.41, -1.5, 20.32], [-4.13, -6.33, 31.3], [-7.58, -6.57, 30.35], [-5.64, -4.99, 29.56], [-7.26, -8.86, 28.81], [-5.31, -7.27, 28.34], [-2.3, -7.43, 27.18], [-6.42, -8.2, 26.29], [-4.14, -8.95, 25.43], [-7.55, -9.14, 24.3], [-5.56, -7.58, 23.7], [-3.18, -8.25, 23.05], [-7.54, -6.65, 22.29], [-4.46, -6.94, 21.36], [-4.88, -4.68, 20.33]], "largest_force_eV_per_A": 0.017}, "notes_on_the_results": {"warnings": ["The joined cell has rearranged, moving an atom of Ni in Ni₃Sn₄ by 1.9 Å, and another search could end elsewhere.", "Alone, the slab of Ni₃Sn₄ has rearranged, moving an atom of Ni by 2.5 Å. Its bare levels are that slab's, and the work is measured against it."]}, "run_times": ["structure search with the learned potential PET-MAD and D3 (152 atoms): 345 s on 16 vCPUs (AMD EPYC).", "r²SCAN+rVV10 relaxation of a slab in our DFT code, 7 runs (56 to 152 atoms): 107 to 1,050 s each on 16 vCPUs (AMD EPYC).", "r²SCAN+rVV10 single point of a slab in our DFT code, 3 runs (152 atoms): 346 to 443 s each on 60 vCPUs (AMD EPYC, Intel Xeon).", "r²SCAN+rVV10 single point of a slab in our DFT code, 4 runs (56 to 96 atoms): 131 to 232 s each on 16 vCPUs (AMD EPYC)."]}